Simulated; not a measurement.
{"material": "amorphous Sb₃₁Ge₂₂Se₄₇", "nominal_atomic_percent": {"Ge": 22.0, "Sb": 31.0, "Se": 47.0}, "how_its_cells_were_made": "A learned potential (a NEP) cooled 6 melts of about 100 atoms (starting temperature 1200 K) at 0.7 K/ps, under 0.3 GPa, and another, PET-MAD, annealed them. VASP, in r²SCAN+rVV10 without spin, then relaxed each glass's atoms and volume at 0 K. The melts were cooled under a load, which was chosen to bring six trial glasses near their measured densities. So fast a quench leaves more disorder than a real glass has, and the composition may really crystallise or unmix.", "cell": "Number 2 of 6. One cell's values scatter about the glass's.", "atoms_in_the_cell": {"Ge": 22, "Sb": 32, "Se": 48}, "structure": {"method": "A learned potential's quench, last relaxed in r²SCAN+rVV10 by our DFT code.", "cubic_cell_side_angstrom": 14.462, "positions_angstrom": {"Ge": [[5.62, 1.77, 6.05], [2.88, 9.68, 3.77], [12.75, 2.39, 12.09], [13.07, 13.7, 5.1], [7.27, 14.22, 8.24], [7.17, 5.27, 8.14], [3.92, 4.55, 4.48], [7.96, 5.24, 13.62], [9.7, 5.17, 6.26], [7.91, 10.0, 11.16], [3.49, 3.64, 9.34], [4.83, 13.62, 0.18], [14.19, 13.3, 1.88], [4.92, 12.85, 4.13], [9.75, 9.12, 3.04], [6.42, 7.09, 9.76], [5.37, 3.57, 7.75], [0.38, 5.46, 12.25], [7.36, 10.37, 8.77], [3.31, 2.51, 11.52], [10.51, 2.77, 12.94], [12.53, 0.2, 0.46]], "Sb": [[9.38, 13.6, 2.84], [9.84, 13.25, 12.89], [14.44, 6.97, 3.58], [0.99, 4.72, 6.68], [12.27, 11.08, 8.79], [11.81, 12.03, 2.79], [12.01, 2.51, 4.36], [6.18, 13.29, 12.37], [7.3, 6.67, 2.3], [0.47, 4.63, 1.86], [3.95, 1.79, 2.14], [14.42, 8.9, 1.42], [0.84, 13.84, 7.99], [10.47, 1.34, 9.27], [11.63, 9.98, 4.76], [8.49, 11.92, 0.65], [4.65, 4.24, 0.6], [11.88, 8.49, 10.03], [14.18, 9.81, 7.05], [12.74, 3.8, 6.85], [10.16, 11.79, 6.41], [3.68, 10.31, 11.14], [0.13, 12.05, 10.19], [4.47, 9.46, 1.6], [4.07, 13.24, 10.31], [4.75, 6.48, 11.74], [10.77, 10.19, 0.78], [2.37, 8.44, 14.32], [7.76, 12.11, 4.69], [6.63, 4.2, 11.49], [5.99, 10.47, 12.92], [0.92, 7.85, 10.98]], "Se": [[3.89, 5.92, 2.53], [9.38, 4.49, 8.55], [3.13, 5.97, 9.75], [9.21, 9.61, 7.46], [5.38, 2.31, 12.79], [5.83, 3.14, 4.07], [4.25, 5.56, 6.53], [12.45, 0.47, 10.7], [7.34, 4.13, 1.26], [9.26, 13.46, 9.29], [8.48, 7.69, 10.79], [7.47, 7.48, 14.24], [3.97, 10.94, 5.44], [0.31, 0.31, 3.69], [7.84, 0.8, 6.18], [13.34, 9.01, 12.11], [1.61, 10.34, 8.87], [7.52, 9.67, 3.75], [9.79, 6.71, 2.95], [2.01, 10.71, 13.11], [0.46, 12.15, 5.97], [13.36, 4.25, 10.79], [7.69, 6.39, 6.07], [2.18, 0.42, 11.25], [2.1, 7.74, 4.91], [1.51, 2.8, 8.35], [13.08, 0.57, 7.24], [6.03, 1.28, 9.45], [1.84, 3.36, 4.59], [12.43, 4.12, 2.39], [5.54, 8.85, 8.41], [3.66, 11.95, 1.49], [11.8, 6.21, 6.15], [6.05, 12.18, 7.91], [8.92, 2.0, 11.37], [12.3, 12.67, 13.49], [10.3, 5.08, 13.5], [4.06, 0.03, 5.96], [0.82, 10.72, 3.04], [14.1, 1.71, 13.86], [13.75, 5.96, 14.34], [10.25, 1.26, 0.31], [9.58, 3.43, 4.63], [13.92, 7.15, 8.92], [2.91, 0.54, 0.05], [10.05, 10.74, 11.75], [2.13, 3.94, 13.08], [6.19, 0.55, 1.62]]}}, "density": {"method": "The volume that VASP's r²SCAN+rVV10 gave after the learned potential's quench.", "known_error": "It was about 4% under the measured density in 32 chalcogenide glasses and films.", "g_per_cm3": 5.1}, "thermal_conductivity": {"method": "Calculated by the harmonic theory of Allen and Feldman, in r²SCAN+rVV10 without spin, by our plane-wave PAW DFT code. That relaxed the cell's atoms again at its volume, to 0.003 eV/Å, and found its force constants by perturbation theory, at 300 eV and Γ. They were interpolated to 4×4×4 wavevectors, with the long-ranged forces of the Born charges. A mode's diffusivity sums its couplings to the others by the heat flux, and we gave that sum's delta function a Gaussian's standard deviation of 0.36 meV, which is four spacings of the lower half of the modes. The modes have Bose–Einstein statistics, and the structure is frozen at every temperature. Anharmonicity, the long free paths of sound waves, any electrons' heat and a film's interfaces are left out.", "known_error": "It usually reads low, and it failed its check on changes. For about 35 chalcogenide glasses and films at room temperature, it gave a median of about 0.75 of the measured value, and 0.6 to 1.15 for eight in ten. Most bulk selenides read about 0.7, as did Ge₂Sb₂Te₅, the best-measured film, while one laboratory's films and two Te-rich glasses mostly read high. It followed the changes among bulk Ge–Ga–Se glasses, but among like tellurides it did worse than assuming none. Other temperatures are unchecked, and many such glasses soften or crystallise below 600 K.", "at_300_k_w_per_m_k": 0.154, "along_x_y_and_z_at_300_k_w_per_m_k": [0.137, 0.155, 0.171], "by_temperature_w_per_m_k": {"100 K": 0.141, "150 K": 0.149, "200 K": 0.152, "250 K": 0.154, "300 K": 0.154, "400 K": 0.155, "500 K": 0.156, "600 K": 0.156}}, "dielectric_response": {"method": "Perturbation theory in r²SCAN+rVV10 by our DFT code, on one shifted k-point, with the ions' part from the harmonic modes at Γ. One soft mode can dominate that part in a cell.", "known_error": "These weren't checked against measurements, and defect levels in a quenched cell's gap can inflate them. In 99 chalcogenide cells the electronic constant was a median 6% above that of a method in VASP, and the static one 9%. In this cell, the program warned that the k-points may be too few for this response.", "electronic_dielectric_constant": 11.6, "static_dielectric_constant": 23.1, "mean_born_charges_e": {"Ge": 2.19, "Sb": 1.42, "Se": -1.95}}, "run_times": ["r²SCAN+rVV10 relaxation, perturbation theory with a field and Allen–Feldman sums in our DFT code (102 atoms): 1,203 s on 16 vCPUs (AMD EPYC)."]}